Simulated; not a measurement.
{"series": "Reduction of M(III) with 1 × glycinate, at a net charge of +2, to M(II), with no proton", "what_changes": "the element M", "about": "These values are gathered from the members' own records, and the series may have further members that aren't given here. A pair of members is compared in the methods that have both. The methods disagree on it if two put it in opposite orders, each by more than any stated margin, and it's otherwise too close to tell if one is within that margin. Signs are counted likewise. A percentage is null where the mean size is within the margin. Agreement between methods doesn't show that they're right.", "quantities": [{"quantity": "standard potential against the hydrogen electrode, in V, with 12 outer waters", "methods_and_checks": ["Single points in def2-TZVPD and SMD water, with any CCSD(T) in a local approximation (DLPNO) and near its basis limit, on B3LYP-D4's structures and vibrations of the lowest forms that a learned potential proposed, at 25 °C. Any CCSD(T) has ωB97M-V's outer waters. All methods share their arrangements, which scatter by about 6 kJ/mol a solute, so small differences between members may be chance. Against 76 potentials that were measured, or follow from measured constants, ωB97M-V's values with 12 outer waters were 0.20 V off on average (34% of their mean size), with a mean error of +0.12. The other methods' average misses were: PBE0-D3(BJ) 0.19, r²SCAN-D4 0.31, CCSD(T) 0.08 (on 12). Between like-charged cases that differ only in the ion or the ligand, the 104 changes were off by 35% of their measured mean size, and 96% of the 83 of 0.2 V or more had the right sign. Within one oxidation state, the 46 changes were off by 14% of their measured mean size, and 100% of the 35 of 0.2 V or more had the right sign. The check of ωB97M-V, whose marks were 0.3 V, 50% and 85%, was passed."], "members": [{"member": "Fe", "note": "[Fe(C₂H₅NO₂)(OH)(H₂O)₄]²⁺ + e⁻ ⇌ [Fe(C₂H₄NO₂)(H₂O)₄]⁺ + H₂O.", "ωB97M-V": 0.74, "PBE0-D3(BJ)": 0.66, "r²SCAN-D4": 0.03}, {"member": "Co", "note": "[Co(C₂H₄NO₂)(H₂O)₄]²⁺ + e⁻ ⇌ [Co(C₂H₄NO₂)(H₂O)₄]⁺.", "ωB97M-V": 1.15, "PBE0-D3(BJ)": 1.39, "r²SCAN-D4": 0.39}, {"member": "Ru", "note": "[Ru(C₂H₄NO₂)(H₂O)₄]²⁺ + e⁻ ⇌ [Ru(C₂H₄NO₂)(H₂O)₄]⁺.", "ωB97M-V": 0.21, "PBE0-D3(BJ)": 0.02, "r²SCAN-D4": -0.28}], "agreement": {"margin": 0.05, "all methods": {"on_each_member's_sign": {"agree": 1, "disagree": 1, "too_close_to_tell": 1}, "on_each_pair's_order": {"agree": 3, "disagree": 0}}, "PBE0-D3(BJ) against ωB97M-V": {"on_each_member's_sign": {"agree": 2, "disagree": 0, "too_close_to_tell": 1}, "on_each_pair's_order": {"agree": 3, "disagree": 0}, "mean_difference": -0.01, "mean_absolute_difference_as_percent_of_the_mean_size": 24.3, "mean_absolute_difference_in_changes_between_members_as_percent_of_their_mean_size": 45.7}, "r²SCAN-D4 against ωB97M-V": {"on_each_member's_sign": {"agree": 1, "disagree": 1, "too_close_to_tell": 1}, "on_each_pair's_order": {"agree": 3, "disagree": 0}, "mean_difference": -0.653, "mean_absolute_difference_as_percent_of_the_mean_size": 93.3, "mean_absolute_difference_in_changes_between_members_as_percent_of_their_mean_size": 28.7}}}, {"quantity": "standard potential against the hydrogen electrode, in V, with no outer waters", "methods_and_checks": ["Single points in def2-TZVPD and SMD water, with any CCSD(T) in a local approximation (DLPNO) and near its basis limit, on B3LYP-D4's structures and vibrations of the lowest forms that a learned potential proposed, at 25 °C. Each species' form was chosen by ωB97M-V, allowing for outer waters, and so needn't be its lowest without them, or in another method. Against 76 potentials that were measured, or follow from measured constants, ωB97M-V's values with no outer waters were 0.47 V off on average (83% of their mean size), with a mean error of +0.43. The other methods' average misses were: PBE0-D3(BJ) 0.36, r²SCAN-D4 0.27, LC-ωPBE-D3(BJ) 0.44, CCSD(T) 0.29 (on 12). Between like-charged cases that differ only in the ion or the ligand, the 104 changes were off by 29% of their measured mean size, and 99% of the 83 of 0.2 V or more had the right sign. Within one oxidation state, the 46 changes were off by 18% of their measured mean size, and 100% of the 35 of 0.2 V or more had the right sign. The check of ωB97M-V, whose marks were 0.3 V, 50% and 85%, was missed."], "members": [{"member": "Fe", "note": "[Fe(C₂H₅NO₂)(OH)(H₂O)₄]²⁺ + e⁻ ⇌ [Fe(C₂H₄NO₂)(H₂O)₄]⁺ + H₂O.", "ωB97M-V": 1.26, "PBE0-D3(BJ)": 0.93, "r²SCAN-D4": 0.34, "LC-ωPBE-D3(BJ)": 1.25}, {"member": "Co", "note": "[Co(C₂H₄NO₂)(H₂O)₄]²⁺ + e⁻ ⇌ [Co(C₂H₄NO₂)(H₂O)₄]⁺.", "ωB97M-V": 1.87, "PBE0-D3(BJ)": 1.85, "r²SCAN-D4": 0.97, "LC-ωPBE-D3(BJ)": 1.67}, {"member": "Ru", "note": "[Ru(C₂H₄NO₂)(H₂O)₄]²⁺ + e⁻ ⇌ [Ru(C₂H₄NO₂)(H₂O)₄]⁺.", "ωB97M-V": 0.56, "PBE0-D3(BJ)": 0.21, "r²SCAN-D4": -0.07, "LC-ωPBE-D3(BJ)": 0.24}], "agreement": {"margin": 0.05, "all methods": {"on_each_member's_sign": {"agree": 2, "disagree": 1}, "on_each_pair's_order": {"agree": 3, "disagree": 0}}, "PBE0-D3(BJ) against ωB97M-V": {"on_each_member's_sign": {"agree": 3, "disagree": 0}, "on_each_pair's_order": {"agree": 3, "disagree": 0}, "mean_difference": -0.233, "mean_absolute_difference_as_percent_of_the_mean_size": 19.0, "mean_absolute_difference_in_changes_between_members_as_percent_of_their_mean_size": 25.2}, "r²SCAN-D4 against ωB97M-V": {"on_each_member's_sign": {"agree": 2, "disagree": 1}, "on_each_pair's_order": {"agree": 3, "disagree": 0}, "mean_difference": -0.817, "mean_absolute_difference_as_percent_of_the_mean_size": 66.4, "mean_absolute_difference_in_changes_between_members_as_percent_of_their_mean_size": 22.1}, "LC-ωPBE-D3(BJ) against ωB97M-V": {"on_each_member's_sign": {"agree": 3, "disagree": 0}, "on_each_pair's_order": {"agree": 3, "disagree": 0}, "mean_difference": -0.177, "mean_absolute_difference_as_percent_of_the_mean_size": 14.4, "mean_absolute_difference_in_changes_between_members_as_percent_of_their_mean_size": 23.7}}}]}